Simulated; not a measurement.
{"property": "binding energies and charge levels of a defect pair", "host": "monoclinic ZrO₂", "formula": "ZrO2", "space_group": "P2_1/c", "defect": "C on a site of O next to N on a site of O", "symbol": "C_O–N_O", "method": "The defects' values and the gaps are calculated by DFT, and not measured. The main ones are the hybrid HSE06's, with PBE0's and r²SCAN's beside them where those were obtained. The program is the DFT code, a plane-wave PAW code, at 420 eV, with one mean-value k-point in each supercell. In every functional the cell is held at r²SCAN's lattice, and the host's sites and the distances between them are r²SCAN's. At each charge r²SCAN relaxed many starts in the small cell (sites, bonds made or broken, spins and random moves), and the best of those in the main cell. HSE06 then relaxed the best few at the charges that might be stable, with further starts where a carrier might settle on one atom. PBE0, whose gap is wider, relaxed HSE06's lowest states again. Charged cells have Kumagai and Oba's correction (Phys. Rev. B 89, 195205), by our own code, with the static permittivity. Band edges are the perfect crystal's in the same functional, a hybrid's from a coarse mesh plus r²SCAN's change to a fine one, and they aren't shifted to the measured gap. As a check of the size, r²SCAN's lowest structures were relaxed again in the large cell. There is no spin–orbit coupling, dispersion term or vibrational energy. Each run's spin is collinear and fixed. Open shells with no net spin were tried only on dangling bonds in a covalent crystal, or where some moments had turned over by themselves. Holes on separate anions were mostly tried only with parallel spins, so their net spin is undecided.", "known_error": "Against 60 measured levels of pairs, most of them in Si and none a deep one in an oxide, this method's HSE06 missed by 0.09 eV on average and by at most 0.42, so close levels or spins may be in the wrong order, and 14 of the 60 came out metastable or at or beyond a band's edge. Against 18 measured binding energies HSE06 missed by 0.21 eV on average and by at most 0.74, nearly always binding too strongly. Other functionals' values weren't checked against measurements. Levels in wide-gap oxides and nitrides are probably less sure, since they move with the share of exact exchange. The large cell moved about 95% of r²SCAN's levels and bindings by 0.09 eV or less, though it tends to move a layered host's further. Searching 61 defects again, with three times the random moves, found a lower state in HSE06 for 5 of them, by 0.2 to 0.5 eV, and at 7 of 183 stable charges.", "definitions": "The two parts are nearest neighbours of their kinds of site, and an interstitial lies beside its partner or on an atom beside it. A binding energy is the separate parts' energy less the pair's, so it's positive where they attract. At a fixed charge the parts share it in the cheapest way that their counted states allow, which may leave a hole (h⁺) or an electron (e⁻) to the crystal. At a given Fermi level each has its own stable charge, and electrons come and go at that level. A neutral defect is the lowest of its neutral state and its charged ones with their carriers given to the crystal, at the band's edge or self-trapped. Each charge has the lowest sites, shape and spin that were found for it, so a level may join states on unlike sites. Levels are thermodynamic. Stable charges, structures and unlabelled values are HSE06's. A level at or just beyond an edge is of a localised state, and may lie inside the real gap, above all where HSE06's is too narrow. Another functional's values are for the same charges, from its own valence band, and may lie outside its own gap. They're left out where no such state was obtained in it, or its lowest isn't counted. A state isn't counted if a carrier has over 30% of its weight spread on the far half of the atoms, so shallow, hydrogen-like levels are missing, and such a donor or acceptor shows as charged across the gap. Nor is one in which the host breaks down at an extreme charge, by joining its anions with more holes than the parts bring or by further atoms leaving their sites, though most that have a milder charge's shape do count, as do most pairs with v_O at +2. Such states weren't searched in full. A state's energy is its cell's less the perfect cell's, with its electrons exchanged at the valence band's top and no reservoir for its atoms. Its nearest atoms are in Å from its middle. An atom's moment is the spin in its share of the cell, which can be a neighbour's dangling bond's. A small v is a vacancy.", "notes_with_values_in_HSE06_unless_they_name_another_method": ["Some of these results are doubtful; see the notes after them."], "band_gap_eV": {"HSE06": 5.21, "PBE0": 5.97, "r2SCAN": 4.16}, "binding_energies": {"at_fixed_charge": [{"reaction": "C_O(+6) + N_O(+1) → C_O–N_O(+7)", "binding_eV": {"HSE06": 0.41, "PBE0": 0.43, "r2SCAN": 0.39, "r2SCAN_in_the_large_cell": 0.38}}, {"reaction": "C_O(+6) + N_O(-1) → C_O–N_O(+5)", "binding_eV": {"HSE06": 3.04, "PBE0": 3.07, "r2SCAN": 3.13, "r2SCAN_in_the_large_cell": 3.13}}, {"reaction": "C_O(+4) + N_O(-1) → C_O–N_O(+3)", "binding_eV": {"HSE06": 2.99, "PBE0": 3.0, "r2SCAN": 3.12, "r2SCAN_in_the_large_cell": 3.15}}, {"reaction": "C_O(+3) + N_O(-1) → C_O–N_O(+2)", "binding_eV": {"HSE06": 2.6, "PBE0": 2.6, "r2SCAN": 2.69, "r2SCAN_in_the_large_cell": 2.72}}, {"reaction": "C_O(+2) + N_O(-1) → C_O–N_O(+1)", "binding_eV": {"HSE06": 2.43, "PBE0": 2.44, "r2SCAN": 2.48, "r2SCAN_in_the_large_cell": 2.48}}, {"reaction": "C_O(-2) + N_O(-1) → C_O–N_O(-3)", "binding_eV": {"HSE06": -0.4, "PBE0": -0.4, "r2SCAN": -0.4, "r2SCAN_in_the_large_cell": -0.41}}], "by_fermi_level_in_HSE06": [{"fermi_level": "the host's own trapped hole's", "reaction": "C_O(+6) + N_O(+5) + 4 e⁻ → C_O–N_O(+7)", "binding_eV": {"HSE06": -4.64}}, {"fermi_level": "mid-gap", "reaction": "C_O(+3) + N_O(-1) → C_O–N_O(+3) + e⁻", "binding_eV": {"HSE06": 2.98}}, {"fermi_level": "the conduction band's bottom", "reaction": "C_O(-2) + N_O(-1) → C_O–N_O(-3)", "binding_eV": {"HSE06": -0.4}}], "between_neutral_defects_in_HSE06": {"binding_eV": {"HSE06": 3.03}, "with_their_carriers_in_the_crystal": []}, "further_apart_in_r2SCAN": {"charge": -3, "about": "Some pairings beyond nearest neighbours, on the nearest pair's kinds of site, each relaxed once at its spin, with no search. A negative energy means that it's bound more strongly.", "pairings": [{"sites_apart_Å": 3.66, "energy_above_the_nearest_pair_eV": {"r2SCAN": -0.04}}, {"sites_apart_Å": 3.66, "energy_above_the_nearest_pair_eV": {"r2SCAN": -0.03}}, {"sites_apart_Å": 3.88, "energy_above_the_nearest_pair_eV": {"r2SCAN": -0.08}}, {"sites_apart_Å": 3.88, "energy_above_the_nearest_pair_eV": {"r2SCAN": -0.05}}]}}, "stable_charges_in_HSE06": [7, 5, 3, 2, 1, -3], "charge_transition_levels": [{"transition": "(+7/+5)", "above_valence_band_eV": {"HSE06": 0.43, "PBE0": 0.82, "r2SCAN": -0.41, "r2SCAN_in_the_large_cell": -0.4}, "below_conduction_band_in_HSE06_eV": 4.77}, {"transition": "(+5/+3)", "above_valence_band_eV": {"HSE06": 2.5, "PBE0": 2.87, "r2SCAN": 1.61, "r2SCAN_in_the_large_cell": 1.61}, "below_conduction_band_in_HSE06_eV": 2.71}, {"transition": "(+3/+2)", "above_valence_band_eV": {"HSE06": 2.98, "PBE0": 3.37, "r2SCAN": 2.21, "r2SCAN_in_the_large_cell": 2.19}, "below_conduction_band_in_HSE06_eV": 2.23}, {"transition": "(+2/+1)", "above_valence_band_eV": {"HSE06": 3.2, "PBE0": 3.6, "r2SCAN": 2.48, "r2SCAN_in_the_large_cell": 2.48}, "below_conduction_band_in_HSE06_eV": 2.01}, {"transition": "(+1/-3)", "above_valence_band_eV": {"HSE06": 3.63, "PBE0": 4.02, "r2SCAN": 2.91, "r2SCAN_in_the_large_cell": 2.92}, "below_conduction_band_in_HSE06_eV": 1.57}], "levels_of_metastable_charges_between": [{"transition": "(+7/+6)", "above_valence_band_eV": {"HSE06": 1.3}, "below_conduction_band_in_HSE06_eV": 3.9}, {"transition": "(+5/+4)", "above_valence_band_eV": {"HSE06": 3.65, "r2SCAN": 2.79}, "below_conduction_band_in_HSE06_eV": 1.56}, {"transition": "(+4/+3)", "above_valence_band_eV": {"HSE06": 1.36, "r2SCAN": 0.43}, "below_conduction_band_in_HSE06_eV": 3.85}, {"transition": "(+1/0)", "above_valence_band_eV": {"HSE06": 3.77, "r2SCAN": 3.09}, "below_conduction_band_in_HSE06_eV": 1.44}, {"transition": "(0/-1)", "above_valence_band_eV": {"HSE06": 3.56, "r2SCAN": 2.92}, "below_conduction_band_in_HSE06_eV": 1.65}, {"transition": "(-1/-2)", "above_valence_band_eV": {"HSE06": 4.16, "r2SCAN": 3.23}, "below_conduction_band_in_HSE06_eV": 1.05}, {"transition": "(-2/-3)", "above_valence_band_eV": {"HSE06": 3.05, "r2SCAN": 2.4}, "below_conduction_band_in_HSE06_eV": 2.16}], "parts_alone": {"C_O": {"stable_charges_in_HSE06": [6, 4, 3, -2], "charge_transition_levels": [{"transition": "(+6/+4)", "above_valence_band_eV": {"HSE06": 2.47, "PBE0": 2.84, "r2SCAN": 1.6, "r2SCAN_in_the_large_cell": 1.63}, "below_conduction_band_in_HSE06_eV": 2.73}, {"transition": "(+4/+3)", "above_valence_band_eV": {"HSE06": 2.59, "PBE0": 2.96, "r2SCAN": 1.79, "r2SCAN_in_the_large_cell": 1.76}, "below_conduction_band_in_HSE06_eV": 2.61}, {"transition": "(+3/-2)", "above_valence_band_eV": {"HSE06": 2.95, "PBE0": 3.34, "r2SCAN": 2.2, "r2SCAN_in_the_large_cell": 2.21}, "below_conduction_band_in_HSE06_eV": 2.26}], "levels_of_metastable_charges_between": [{"transition": "(+6/+5)", "above_valence_band_eV": {"HSE06": 3.04, "PBE0": 3.4, "r2SCAN": 2.19, "r2SCAN_in_the_large_cell": 2.17}, "below_conduction_band_in_HSE06_eV": 2.17}, {"transition": "(+5/+4)", "above_valence_band_eV": {"HSE06": 1.91, "PBE0": 2.28, "r2SCAN": 1.02, "r2SCAN_in_the_large_cell": 1.08}, "below_conduction_band_in_HSE06_eV": 3.3}, {"transition": "(+3/+2)", "above_valence_band_eV": {"HSE06": 3.04, "PBE0": 3.44, "r2SCAN": 2.27, "r2SCAN_in_the_large_cell": 2.24}, "below_conduction_band_in_HSE06_eV": 2.17}, {"transition": "(+2/+1)", "above_valence_band_eV": {"HSE06": 2.88, "PBE0": 3.27, "r2SCAN": 2.08, "r2SCAN_in_the_large_cell": 2.09}, "below_conduction_band_in_HSE06_eV": 2.32}, {"transition": "(+1/0)", "above_valence_band_eV": {"HSE06": 3.0, "PBE0": 3.4, "r2SCAN": 2.45, "r2SCAN_in_the_large_cell": 2.46}, "below_conduction_band_in_HSE06_eV": 2.2}, {"transition": "(0/-1)", "above_valence_band_eV": {"HSE06": 3.06, "PBE0": 3.43, "r2SCAN": 2.12, "r2SCAN_in_the_large_cell": 2.12}, "below_conduction_band_in_HSE06_eV": 2.15}, {"transition": "(-1/-2)", "above_valence_band_eV": {"HSE06": 2.76, "PBE0": 3.15, "r2SCAN": 2.1, "r2SCAN_in_the_large_cell": 2.12}, "below_conduction_band_in_HSE06_eV": 2.45}]}, "N_O": {"stable_charges_in_HSE06": [5, 4, 2, -1], "charge_transition_levels": [{"transition": "(+5/+4)", "above_valence_band_eV": {"HSE06": 0.85, "PBE0": 1.22, "r2SCAN": 0.12, "r2SCAN_in_the_large_cell": 0.12}, "below_conduction_band_in_HSE06_eV": 4.36}, {"transition": "(+4/+2)", "above_valence_band_eV": {"HSE06": 1.48, "PBE0": 1.86, "r2SCAN": 0.67, "r2SCAN_in_the_large_cell": 0.66}, "below_conduction_band_in_HSE06_eV": 3.73}, {"transition": "(+2/-1)", "above_valence_band_eV": {"HSE06": 1.81, "PBE0": 2.2, "r2SCAN": 1.06, "r2SCAN_in_the_large_cell": 1.06}, "below_conduction_band_in_HSE06_eV": 3.4}], "levels_of_metastable_charges_between": [{"transition": "(+4/+3)", "above_valence_band_eV": {"HSE06": 1.65, "PBE0": 2.02, "r2SCAN": 0.79, "r2SCAN_in_the_large_cell": 0.78}, "below_conduction_band_in_HSE06_eV": 3.56}, {"transition": "(+3/+2)", "above_valence_band_eV": {"HSE06": 1.32, "PBE0": 1.7, "r2SCAN": 0.56, "r2SCAN_in_the_large_cell": 0.54}, "below_conduction_band_in_HSE06_eV": 3.89}, {"transition": "(+2/+1)", "above_valence_band_eV": {"HSE06": 1.93, "PBE0": 2.33, "r2SCAN": 1.24, "r2SCAN_in_the_large_cell": 1.23}, "below_conduction_band_in_HSE06_eV": 3.27}, {"transition": "(+1/0)", "above_valence_band_eV": {"HSE06": 1.98, "PBE0": 2.35, "r2SCAN": 1.06, "r2SCAN_in_the_large_cell": 1.08}, "below_conduction_band_in_HSE06_eV": 3.22}, {"transition": "(0/-1)", "above_valence_band_eV": {"HSE06": 1.52, "PBE0": 1.91, "r2SCAN": 0.86, "r2SCAN_in_the_large_cell": 0.87}, "below_conduction_band_in_HSE06_eV": 3.69}]}}, "states": [{"method": "HSE06", "charge": 7, "stable_for_fermi_levels_eV": [0.0, 0.43], "net_spin_μB": 0, "structure": "One C lies between the sites, with 2 O at 1.27 to 1.28 Å, 1 N at 1.34 Å and 2 Zr at 2.55 to 2.77 Å. One N lies 0.94 Å from a 3-fold site of O, with 1 C at 1.34 Å, 1 O at 1.42 Å and 2 Zr at 2.23 to 2.56 Å. A 3-fold site of O is empty, 3.79 Å from the C and 2.58 Å from the N. Those two atoms are 1.34 Å apart. Of the host's other atoms, these have drawn together: Zr–O from 3.61 to 2.85 Å. Of the host's other atoms, these have drawn apart: Zr–O from 2.05 to 3.25 Å.", "energy_eV": {"HSE06": 490.117}, "of_which_Kumagai_Oba_correction_eV": 3.733, "nearest_atoms": ["C 0.35 0.47 -1.58", "N 0.18 -0.23 -0.45", "O 0.70 1.69 -1.65", "O 0.26 -0.17 -2.68", "O 0.11 0.65 0.66", "Zr -1.85 0.51 0.08", "Zr 1.41 0.87 2.44", "Zr -1.88 -1.97 2.89", "O -2.75 -0.81 1.27", "O -0.88 -0.93 4.44", "Zr 2.41 0.85 -3.04", "Zr 1.75 -2.24 -0.27", "O -0.02 2.17 2.98", "O 2.79 -0.61 -1.54", "O 2.31 -0.73 1.12", "O -0.01 -2.75 2.97", "O -2.06 1.93 -1.32", "O -2.44 -0.71 -1.51", "O -2.43 1.96 1.40", "Zr -1.02 -2.00 -2.54", "O 1.91 -0.62 3.75"]}, {"method": "HSE06", "charge": 6, "stable_for_fermi_levels_eV": null, "net_spin_μB": 1, "structure": "One C lies between the sites, with 2 O at 1.28 to 1.29 Å, 1 N at 1.31 Å and 2 Zr at 2.51 to 2.87 Å. One N lies 0.35 Å from a 3-fold site of O, with 1 C at 1.31 Å, 6 O at 2.22 to 2.81 Å and 3 Zr at 2.32 to 2.54 Å. One O lies between the sites, with 1 C at 1.28 Å, 2 Zr at 2.18 to 2.63 Å, 5 O at 2.24 to 2.78 Å and 1 N at 2.25 Å. A 3-fold site of O is empty, 2.02 Å from the C, 2.52 Å from the N and 1.03 Å from the O. A 3-fold site of O is empty, 2.39 Å from the C, 3.69 Å from the N and 1.95 Å from the O. The two empty sites are 2.85 Å apart. Its largest moments, in μB, are 0.68 on N and 0.12 on O.", "energy_eV": {"HSE06": 491.422}, "of_which_Kumagai_Oba_correction_eV": 2.808}, {"method": "HSE06", "charge": 5, "stable_for_fermi_levels_eV": [0.43, 2.5], "net_spin_μB": 0, "structure": "One C lies between the sites, with 1 N at 1.27 Å, 2 O at 1.33 Å and 3 Zr at 2.45 to 2.81 Å. One N lies between the sites, with 1 C at 1.27 Å, 3 Zr at 2.26 to 2.68 Å and 5 O at 2.28 to 2.78 Å. A 3-fold site of O is empty, 2.42 Å from the C and 1.96 Å from the N. A 3-fold site of O is empty, 2.13 Å from the C and 1.06 Å from the N. The two empty sites are 2.80 Å apart. Those two atoms are 1.27 Å apart.", "energy_eV": {"HSE06": 490.982}, "of_which_Kumagai_Oba_correction_eV": 1.953, "nearest_atoms": ["C -0.23 1.09 -0.46", "N 0.09 -0.13 -0.27", "O -0.51 1.98 0.48", "O -0.25 1.63 -1.67", "Zr -1.55 -2.01 -1.23", "O 1.86 -0.46 2.49", "Zr 1.17 -1.72 0.91", "Zr 1.79 0.59 -1.76", "Zr 0.64 0.72 3.72", "Zr -2.23 1.04 1.48", "O -1.09 1.68 3.07", "O -0.66 -2.53 0.64", "O 2.65 -0.52 -0.12", "O 0.68 -0.17 -3.34", "O 2.20 2.09 -0.27", "O -0.20 -3.34 -1.96", "O -0.59 -0.82 4.25", "O -2.66 -0.43 0.03", "Zr -1.57 3.42 -1.27", "O -2.10 -0.50 -2.59", "O 2.14 -3.11 -0.26", "O -2.99 2.15 -0.20", "O 1.69 2.21 2.37"], "next_state_found": {"method": "HSE06", "higher_by_eV": {"HSE06": 0.25}, "net_spin_μB": 0, "structure": "One C lies between the sites, with 1 N at 1.28 Å, 2 O at 1.31 to 1.33 Å and 3 Zr at 2.45 to 2.87 Å. One N lies on a 3-fold site of O, with 1 C at 1.28 Å, 3 Zr at 2.21 to 2.35 Å and 5 O at 2.27 to 2.82 Å. A 3-fold site of O is empty, 2.50 Å from the C and 3.77 Å from the N. Those two atoms are 1.28 Å apart."}}, {"method": "HSE06", "charge": 4, "stable_for_fermi_levels_eV": null, "net_spin_μB": 1, "structure": "One C lies between the sites, with 1 N at 1.28 Å, 2 O at 1.32 to 1.33 Å and 3 Zr at 2.43 to 2.80 Å. One N lies 0.96 Å from a 3-fold site of O, with 1 C at 1.28 Å, 3 Zr at 2.26 to 2.62 Å and 5 O at 2.27 to 2.79 Å. A 3-fold site of O is empty, 2.48 Å from the C and 2.09 Å from the N. Those two atoms are 1.28 Å apart. Its largest moments, in μB, are 0.24 on Zr, 0.23 on Zr and 0.14 on Zr.", "energy_eV": {"HSE06": 494.628}, "of_which_Kumagai_Oba_correction_eV": 1.282}, {"method": "HSE06", "charge": 3, "stable_for_fermi_levels_eV": [2.5, 2.98], "net_spin_μB": 0, "structure": "One C lies between the sites, with 1 N at 1.17 Å, 6 O at 2.45 to 3.07 Å and 4 Zr at 2.45 to 3.04 Å. One N lies 0.89 Å from a 3-fold site of O, with 1 C at 1.17 Å, 3 Zr at 2.37 to 2.81 Å and 7 O at 2.56 to 3.01 Å. A 3-fold site of O is empty, 1.16 Å from the C and 2.19 Å from the N. Those two atoms are 1.17 Å apart.", "energy_eV": {"HSE06": 495.987}, "of_which_Kumagai_Oba_correction_eV": 0.727, "nearest_atoms": ["C -0.24 -0.07 0.06", "N -0.21 1.07 -0.18", "Zr -1.45 -2.19 -0.20", "Zr 1.23 -1.73 2.14", "O 2.57 -0.57 0.94", "Zr 2.04 0.60 -0.73", "O -2.43 -0.56 1.06", "Zr -1.35 3.25 -0.05", "O -0.49 -2.70 1.63", "O -1.98 -0.66 -1.62", "O -0.59 2.59 1.85", "O 0.90 -0.14 -2.33", "O 0.02 -0.16 2.72", "O -2.18 2.06 -1.76", "O -0.06 -3.47 -0.92", "Zr -0.88 0.87 -2.90", "O 2.38 2.02 0.78", "O 2.28 -3.22 0.84", "O -2.86 2.00 0.84"], "next_state_found": {"method": "HSE06", "higher_by_eV": {"HSE06": 0.16}, "net_spin_μB": 0, "structure": "One N lies 0.63 Å from a 3-fold site of O, with 1 C at 1.17 Å, 3 Zr at 2.31 to 2.72 Å and 7 O at 2.60 to 2.94 Å. One C lies between the sites, with 1 N at 1.17 Å, 4 Zr at 2.47 to 2.81 Å and 6 O at 2.56 to 3.13 Å. A 3-fold site of O is empty, 2.32 Å from the N and 1.26 Å from the C. Those two atoms are 1.17 Å apart."}}, {"method": "HSE06", "charge": 2, "stable_for_fermi_levels_eV": [2.98, 3.2], "net_spin_μB": 1, "structure": "One C lies between the sites, with 1 N at 1.22 Å, 2 Zr at 2.29 to 2.41 Å and 4 O at 2.55 to 2.72 Å. One N lies 0.82 Å from a 3-fold site of O, with 1 C at 1.22 Å, 3 Zr at 2.28 to 2.66 Å and 4 O at 2.61 to 2.81 Å. A 3-fold site of O is empty, 1.06 Å from the C and 2.22 Å from the N. Those two atoms are 1.22 Å apart. Its largest moments, in μB, are 0.38 on C, 0.20 on N and 0.18 on Zr.", "energy_eV": {"HSE06": 498.969}, "of_which_Kumagai_Oba_correction_eV": 0.327, "nearest_atoms": ["C -0.15 -0.10 0.06", "N -0.27 1.08 -0.23", "Zr -1.44 -2.12 -0.13", "Zr 1.22 -1.69 2.18", "Zr 1.93 0.60 -0.60", "Zr -1.36 3.20 -0.02", "O 2.63 -0.55 1.06", "O -0.51 -2.68 1.70", "O -2.04 -0.64 -1.57", "O -0.61 2.58 1.89", "O -2.50 -0.53 1.13", "O 0.89 -0.12 -2.37", "Zr -0.89 0.89 -2.81", "O -2.26 2.09 -1.73", "O 0.00 -0.14 2.77", "O -0.08 -3.46 -0.87", "O 2.26 -3.19 0.88", "O 2.35 2.04 0.86", "O -2.91 2.02 0.89"], "next_state_found": {"method": "HSE06", "higher_by_eV": {"HSE06": 0.13}, "net_spin_μB": 1, "structure": "One C lies between the sites, with 1 N at 1.23 Å, 2 Zr at 2.30 to 2.31 Å and 4 O at 2.52 to 2.95 Å. One N lies 0.67 Å from a 3-fold site of O, with 1 C at 1.23 Å, 3 Zr at 2.27 to 2.34 Å and 4 O at 2.60 to 2.75 Å. A 3-fold site of O is empty, 1.09 Å from the C and 2.26 Å from the N. Those two atoms are 1.23 Å apart. Its largest moments, in μB, are 0.34 on C, 0.26 on N and 0.17 on Zr."}}, {"method": "HSE06", "charge": 1, "stable_for_fermi_levels_eV": [3.2, 3.63], "net_spin_μB": 0, "structure": "One C lies between the sites, with 1 N at 1.27 Å, 4 Zr at 2.33 to 2.84 Å and 6 O at 2.54 to 2.95 Å. One N lies 0.82 Å from a 3-fold site of O, with 1 C at 1.27 Å, 3 Zr at 2.14 to 2.70 Å and 4 O at 2.69 to 2.74 Å. A 3-fold site of O is empty, 1.12 Å from the C and 2.16 Å from the N. Those two atoms are 1.27 Å apart.", "energy_eV": {"HSE06": 502.171}, "of_which_Kumagai_Oba_correction_eV": 0.093, "nearest_atoms": ["C -0.26 0.14 0.18", "N 0.20 -1.02 0.41", "Zr -1.12 2.31 0.20", "Zr 2.00 -0.15 -0.35", "Zr -0.69 0.15 -2.62", "Zr -1.22 -2.85 0.12", "O -2.07 1.31 -1.52", "O -0.38 1.79 2.11", "O 1.06 -0.84 -2.19", "O -1.82 -1.39 -1.35", "O 0.16 -0.93 3.09", "O -2.31 -1.30 1.36", "Zr 1.39 -2.41 2.40", "O 0.50 1.72 -3.18", "O 0.64 3.41 0.38", "O 2.83 -1.29 1.30", "Zr -1.54 0.20 2.72", "O -0.31 -3.46 1.94", "O -2.80 1.31 1.15", "O 2.53 1.30 1.09"], "next_state_found": {"method": "HSE06", "higher_by_eV": {"HSE06": 0.18}, "net_spin_μB": 0, "structure": "One C lies 0.96 Å from a 3-fold site of O, with 1 N at 1.29 Å, 2 Zr at 2.19 to 2.31 Å and 4 O at 2.58 to 2.73 Å. One N lies 0.81 Å from a 3-fold site of O, with 1 C at 1.29 Å, 3 Zr at 2.20 to 2.54 Å and 4 O at 2.66 to 2.76 Å. Those two atoms are 1.29 Å apart."}}, {"method": "HSE06", "charge": 0, "stable_for_fermi_levels_eV": null, "net_spin_μB": 1, "structure": "One C lies 0.59 Å from a 4-fold site of O, with 1 N at 1.40 Å, 4 Zr at 2.12 to 2.46 Å and 1 O at 2.69 Å. One N lies 0.59 Å from a 3-fold site of O, with 1 C at 1.40 Å and 3 Zr at 2.11 to 2.57 Å. Those two atoms are 1.40 Å apart. Its largest moments, in μB, are 0.36 on N and 0.35 on C.", "energy_eV": {"HSE06": 505.941}, "of_which_Kumagai_Oba_correction_eV": 0}, {"method": "HSE06", "charge": -1, "stable_for_fermi_levels_eV": null, "net_spin_μB": 0, "structure": "One C lies 0.33 Å from a 4-fold site of O, with 1 N at 1.48 Å, 4 Zr at 2.13 to 2.23 Å and 1 O at 2.71 Å. One N lies between the sites, with 1 C at 1.48 Å, 3 Zr at 2.07 to 2.35 Å and 2 O at 2.53 to 2.68 Å. A 3-fold site of O is empty, 2.24 Å from the C and 1.03 Å from the N. Those two atoms are 1.48 Å apart.", "energy_eV": {"HSE06": 509.497}, "of_which_Kumagai_Oba_correction_eV": 0.071}, {"method": "HSE06", "charge": -2, "stable_for_fermi_levels_eV": null, "net_spin_μB": 1, "structure": "One C lies on a 4-fold site of O, with 4 Zr at 2.16 to 2.28 Å, 1 N at 2.69 Å and 3 O at 2.69 to 2.70 Å. One N lies on a 4-fold site of O, with 4 Zr at 2.12 to 2.18 Å, 3 O at 2.58 to 2.69 Å and 1 C at 2.69 Å. Those two atoms are 2.69 Å apart. Its largest moments, in μB, are 0.66 on C.", "energy_eV": {"HSE06": 513.653}, "of_which_Kumagai_Oba_correction_eV": 0.297}, {"method": "HSE06", "charge": -3, "stable_for_fermi_levels_eV": [3.63, 5.21], "net_spin_μB": 0, "structure": "One C lies on a 4-fold site of O, with 4 Zr at 2.11 to 2.14 Å and 3 O at 2.64 to 2.72 Å. One N lies on a 4-fold site of O, with 4 Zr at 2.08 to 2.22 Å and 3 O at 2.60 to 2.69 Å. Those two atoms are 2.77 Å apart.", "energy_eV": {"HSE06": 516.703}, "of_which_Kumagai_Oba_correction_eV": 0.671, "nearest_atoms": ["C 0.23 0.04 -1.37", "N -0.23 -0.04 1.37", "Zr -1.74 1.05 2.30", "Zr 0.44 -1.50 2.70", "Zr 0.83 1.44 0.10", "Zr 1.27 -1.44 -2.48", "Zr -1.28 -1.03 -0.30", "Zr -0.87 1.05 -2.90", "O -2.63 0.39 0.45", "O -2.24 -0.34 -2.20", "O -0.66 -2.65 1.10", "O -0.66 0.03 4.02", "O -0.28 2.69 -1.55", "O 0.68 -0.04 -4.04", "O -0.69 2.69 1.11", "O -0.23 -2.73 -1.52", "O 2.20 -0.42 3.06"]}], "search": {"charges_tried": [-5, -4, -3, -2, -1, 0, 1, 2, 3, 4, 5, 6, 7, 8], "r2SCAN_relaxations_in_the_small_cell": 797, "r2SCAN_relaxations_in_the_main_cell": 85, "HSE06_relaxations": 36}, "host_crystal": {"lattice": "relaxed in r²SCAN", "primitive_cell_Å": ["5.1540 0.0000 -0.0098", "0.0000 5.2256 0.0000", "-0.8618 0.0000 5.2606"], "atoms_Å": ["Zr 0.9036 0.2201 1.5249", "Zr 3.3885 5.0055 3.7259", "Zr 3.8195 2.8328 1.0956", "Zr 0.4727 2.3927 4.1552", "O -0.1904 3.8812 2.7459", "O 4.4826 1.3444 2.5049", "O 4.0516 1.2684 5.1352", "O 0.2405 3.9572 0.1156", "O 1.6574 0.8734 3.4432", "O 2.6348 4.3522 1.8076", "O 2.2039 3.4861 4.4379", "O 2.0883 1.7394 0.8129"], "static_permittivity_in_r2SCAN_xx_yy_zz": [22.5, 21.0, 16.8], "supercells": {"small": {"atoms": 72, "nearest_image_Å": 9.6}, "main": {"atoms": 144, "nearest_image_Å": 12.5, "matrix": [[-1, -2, -1], [1, -2, 1], [-2, 1, 1]], "k_point": [0.23, -0.23, 0.208]}, "large": {"atoms": 288, "nearest_image_Å": 16}}}, "notes_on_the_results": {"notes_with_values_in_HSE06_unless_they_name_another_method": ["C_O–N_O(+7) has a charge correction of 3.7 eV, so its energy is less sure.", "C_O–N_O(+7) fits a point charge poorly, so its correction may be off by 0.3 eV, by a rough estimate.", "C_O(+6) has a charge correction of 2.8 eV, so its energy is less sure.", "C_O(+6) fits a point charge poorly, so its correction may be off by 0.2 eV, by a rough estimate.", "C_O(+4) has more of the host's atoms off their sites than at -2, so its further carriers may be held by the rearranged host as much as by the defect.", "C_O(+2) has another spin within 0.1 eV, so its spin is undecided.", "The search of C_O–N_O went no further than +8, its own limit, though its parts alone reach +11 in all, so near the valence band a level may be missing and the binding too weak.", "In HSE06 the host traps a hole by itself, 0.17 eV from the band's edge, so a further one that a defect holds no more than 0.05 eV deeper isn't counted."]}, "run_times": ["search of many r²SCAN relaxations, four at a time, in the small cell, 17 runs (72 atoms): 665 to 1,357 s each on 16 vCPUs (AMD EPYC).", "r²SCAN relaxation, in the main cell, 90 runs: 39 to 391 s each on 8 vCPUs (AMD EPYC, Intel Xeon).", "HSE06 band edges, in the primitive cell (12 atoms): 15 s on 32 vCPUs (AMD EPYC).", "r²SCAN band edges, in the primitive cell, 2 runs (12 atoms): 4 to 33 s each on 32 vCPUs (AMD EPYC).", "HSE06 relaxation, in the main cell, 37 runs: 6 to 18 s each on one H100.", "r²SCAN relaxation, in the large cell, 7 runs: 4 to 8 s each on one H100.", "PBE0 relaxation, in the main cell, 7 runs: 6 to 12 s each on one H100.", "PBE0 band edges, in the primitive cell (12 atoms): 13 s on 32 vCPUs (AMD EPYC)."]}